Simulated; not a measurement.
{"material": "amorphous Ca₀.₉Al₀.₁O₀.₉N₀.₁ on GaN", "family": "amorphous insulators on GaN and silicon carbide", "design": {"channel": "GaN", "host": "Ca", "guest": "Al", "share": 0.1, "nitrogen": 0.1}, "what": "one periodic stack of amorphous Ca₀.₉Al₀.₁O₀.₉N₀.₁ and GaN(0001), with two interfaces", "formula": "Al6Ca54Ga120H18N126O63", "method": "Quenched from the melt with the learned potential PET-MAD, and partly relaxed in r²SCAN with the channel's inner planes held. The barriers use this stack's line-up, HSE06 edges for the channel, and dielectric-dependent PBE0 edges for the vibrating glass. The channel is two mirrored halves, whose backs are capped with hydrogen and face each other across a gap.", "check_against_measurements": {"summary": "Barriers for holes were compared with 18 photoemission values from three groups, mostly of simple oxides on GaN. A change of insulator within one group's values was 0.63 eV off, against 1.03 eV for predicting no change, but among the metal oxides alone it was hardly better than predicting no change. Barriers for electrons failed the same check (1.6 eV off, no better than no change), and oxynitrides, the interface's own dipole and the other properties are unchecked.", "properties": {"barrier for holes": {"bar": "missed, with an error in a change of 0.63 eV, where 0.5 was allowed and predicting no change gives 1.03", "least_change_taken_as_resolved": "0.65 eV"}}, "failed": {"barrier for electrons": "an error in a change of 1.63 eV, against a bar of 0.50 and 1.60 for predicting no change"}}, "known_limit": "Against 12 measured cases on GaN and SiC, ten of this method's conduction edges were within about 0.8 eV, as often high as low. MgO's was about 3 eV too low, and that of an oxide of Al and Ti 1.5 eV too high. So a change in the barrier for electrons between insulators was no better than predicting none.", "caveats": ["By our own rule, a cell is partly crystallised if its cations' strongest Bragg peak is over half a perfect crystal's. Glassy ones have 0.15 to 0.4 of it, and some lie between.", "The hybrid's gaps of these glasses can miss those of real films by about 2 eV either way. Silica's is 9.9 eV against a measured 8.9 (Afanas'ev and Stesmans, 2000), and MgO's barriers on GaN are 2.3 eV for holes and 0.1 for electrons, against a measured 1.2 and 2.8 (Supardan and colleagues, 2019)."], "quench_ps": 13.8, "partly_crystallised": false, "strongest_bragg_peak_of_the_cations": 0.47, "barriers_ev": {"electrons": 1.161, "holes": -0.939}, "r2scan_gap_at_one_k_point_ev": 0.861, "largest_force_left_ev_angstrom": 0.605, "structure_from_learned_potential": {"lattice_angstrom": [[9.567, 5.524, 0.0], [-9.567, 5.524, 0.0], [0.0, 0.0, 51.923]], "sites_fractional": [["Ga", 0.9998, 0.4937, 0.542], ["Ga", 0.1635, 0.8291, 0.5359], ["Ga", 0.0058, 0.0159, 0.5402], ["Ga", 0.1723, 0.3437, 0.5389], ["Ga", 0.344, 0.6928, 0.5405], ["Ga", 0.3334, 0.1696, 0.5413], ["Ga", 0.5016, 0.5055, 0.5326], ["Ga", 0.6771, 0.8301, 0.5412], ["Ga", 0.4884, 0.979, 0.542], ["Ga", 0.6667, 0.34, 0.5427], ["Ga", 0.8465, 0.6701, 0.5417], ["Ga", 0.8132, 0.1532, 0.5425], ["N", 0.163, 0.6623, 0.5275], ["N", 0.3323, 0.0007, 0.5292], ["N", 0.1743, 0.1765, 0.5274], ["N", 0.3379, 0.5165, 0.5279], ["N", 0.5164, 0.8371, 0.5262], ["N", 0.4984, 0.3345, 0.5285], ["N", 0.6768, 0.6645, 0.5276], ["N", 0.8344, 0.0017, 0.5282], ["N", 0.6518, 0.1632, 0.5301], ["N", 0.8366, 0.4986, 0.5288], ["N", 0.0041, 0.8447, 0.5278], ["N", 0.9928, 0.324, 0.5295], ["Ga", 0.1654, 0.6643, 0.4897], ["Ga", 0.3347, 0.0012, 0.4902], ["Ga", 0.1674, 0.1672, 0.4901], ["Ga", 0.332, 0.5021, 0.4894], ["Ga", 0.5026, 0.8342, 0.4896], ["Ga", 0.5004, 0.3313, 0.4898], ["Ga", 0.6705, 0.6693, 0.4895], ["Ga", 0.8332, 0.0008, 0.4906], ["Ga", 0.6649, 0.1661, 0.4915], ["Ga", 0.8339, 0.4996, 0.491], ["Ga", 0.9994, 0.8349, 0.4899], ["Ga", 0.9975, 0.3313, 0.4911], ["N", 0.0, 0.5, 0.478], ["N", 0.1667, 0.8333, 0.478], ["N", 0.0, 0.0, 0.478], ["N", 0.1667, 0.3333, 0.478], ["N", 0.3333, 0.6667, 0.478], ["N", 0.3333, 0.1667, 0.478], ["N", 0.5, 0.5, 0.478], ["N", 0.6667, 0.8333, 0.478], ["N", 0.5, 0.0, 0.478], ["N", 0.6667, 0.3333, 0.478], ["N", 0.8333, 0.6667, 0.478], ["N", 0.8333, 0.1667, 0.478], ["Ga", 0.0, 0.5, 0.4403], ["Ga", 0.1667, 0.8333, 0.4403], ["Ga", 0.0, 0.0, 0.4403], ["Ga", 0.1667, 0.3333, 0.4403], ["Ga", 0.3333, 0.6667, 0.4403], ["Ga", 0.3333, 0.1667, 0.4403], ["Ga", 0.5, 0.5, 0.4403], ["Ga", 0.6667, 0.8333, 0.4403], ["Ga", 0.5, 0.0, 0.4403], ["Ga", 0.6667, 0.3333, 0.4403], ["Ga", 0.8333, 0.6667, 0.4403], ["Ga", 0.8333, 0.1667, 0.4403], ["N", 0.1667, 0.6667, 0.428], ["N", 0.3333, 1.0, 0.428], ["N", 0.1667, 0.1667, 0.428], ["N", 0.3333, 0.5, 0.428], ["N", 0.5, 0.8333, 0.428], ["N", 0.5, 0.3333, 0.428], ["N", 0.6667, 0.6667, 0.428], ["N", 0.8333, 1.0, 0.428], ["N", 0.6667, 0.1667, 0.428], ["N", 0.8333, 0.5, 0.428], ["N", 0.0, 0.8333, 0.428], ["N", 1.0, 0.3333, 0.428], ["Ga", 0.1667, 0.6667, 0.3903], ["Ga", 0.3333, 1.0, 0.3903], ["Ga", 0.1667, 0.1667, 0.3903], ["Ga", 0.3333, 0.5, 0.3903], ["Ga", 0.5, 0.8333, 0.3903], ["Ga", 0.5, 0.3333, 0.3903], ["Ga", 0.6667, 0.6667, 0.3903], ["Ga", 0.8333, 1.0, 0.3903], ["Ga", 0.6667, 0.1667, 0.3903], ["Ga", 0.8333, 0.5, 0.3903], ["Ga", 0.0, 0.8333, 0.3903], ["Ga", 1.0, 0.3333, 0.3903], ["N", 0.0, 0.5, 0.378], ["N", 0.1667, 0.8333, 0.378], ["N", 0.0, 0.0, 0.378], ["N", 0.1667, 0.3333, 0.378], ["N", 0.3333, 0.6667, 0.378], ["N", 0.3333, 0.1667, 0.378], ["N", 0.5, 0.5, 0.378], ["N", 0.6667, 0.8333, 0.378], ["N", 0.5, 0.0, 0.378], ["N", 0.6667, 0.3333, 0.378], ["N", 0.8333, 0.6667, 0.378], ["N", 0.8333, 0.1667, 0.378], ["Ga", 0.0, 0.5, 0.3403], ["Ga", 0.1667, 0.8333, 0.3403], ["Ga", 0.0, 0.0, 0.3403], ["Ga", 0.1667, 0.3333, 0.3403], ["Ga", 0.3333, 0.6667, 0.3403], ["Ga", 0.3333, 0.1667, 0.3403], ["Ga", 0.5, 0.5, 0.3403], ["Ga", 0.6667, 0.8333, 0.3403], ["Ga", 0.5, 0.0, 0.3403], ["Ga", 0.6667, 0.3333, 0.3403], ["Ga", 0.8333, 0.6667, 0.3403], ["Ga", 0.8333, 0.1667, 0.3403], ["N", 0.1667, 0.6667, 0.328], ["N", 0.3333, 1.0, 0.328], ["N", 0.1667, 0.1667, 0.328], ["N", 0.3333, 0.5, 0.328], ["N", 0.5, 0.8333, 0.328], ["N", 0.5, 0.3333, 0.328], ["N", 0.6667, 0.6667, 0.328], ["N", 0.8333, 1.0, 0.328], ["N", 0.6667, 0.1667, 0.328], ["N", 0.8333, 0.5, 0.328], ["N", 0.0, 0.8333, 0.328], ["N", 1.0, 0.3333, 0.328], ["H", 0.3333, 1.0, 0.3083], ["H", 0.1667, 0.1667, 0.3083], ["H", 0.3333, 0.5, 0.3083], ["H", 0.5, 0.8333, 0.3083], ["H", 0.6667, 0.6667, 0.3083], ["H", 0.6667, 0.1667, 0.3083], ["H", 0.8333, 0.5, 0.3083], ["H", 0.0, 0.8333, 0.3083], ["H", 1.0, 0.3333, 0.3083], ["Ga", 0.9996, 0.5011, 0.0065], ["Ga", 0.1691, 0.8367, 0.9987], ["Ga", 0.9961, 0.9917, 0.9969], ["Ga", 0.1677, 0.3339, 0.0069], ["Ga", 0.3272, 0.6616, 0.9977], ["Ga", 0.3331, 0.1667, 0.01], ["Ga", 0.4984, 0.4973, 0.9975], ["Ga", 0.6657, 0.8298, 0.0066], ["Ga", 0.5043, 0.9938, 0.0006], ["Ga", 0.6612, 0.3217, 0.9986], ["Ga", 0.8367, 0.6642, 0.9975], ["Ga", 0.8364, 0.1656, 0.9984], ["N", 0.1668, 0.6692, 0.0123], ["N", 0.3369, 0.0001, 0.0132], ["N", 0.1611, 0.1623, 0.0121], ["N", 0.3357, 0.4997, 0.0121], ["N", 0.4945, 0.8229, 0.0128], ["N", 0.5018, 0.3354, 0.0126], ["N", 0.6671, 0.6613, 0.011], ["N", 0.8348, 0.9983, 0.0119], ["N", 0.6701, 0.1632, 0.0124], ["N", 0.8274, 0.4928, 0.0115], ["N", 0.9996, 0.8303, 0.0116], ["N", 0.0009, 0.3334, 0.0131], ["Ga", 0.1685, 0.6689, 0.0505], ["Ga", 0.3336, 0.9968, 0.0513], ["Ga", 0.1633, 0.1643, 0.0518], ["Ga", 0.3363, 0.5028, 0.0504], ["Ga", 0.4983, 0.8322, 0.0508], ["Ga", 0.5037, 0.3368, 0.051], ["Ga", 0.6674, 0.6646, 0.0501], ["Ga", 0.8351, 0.0014, 0.0503], ["Ga", 0.6673, 0.1666, 0.0498], ["Ga", 0.8309, 0.4995, 0.0503], ["Ga", 0.9998, 0.8327, 0.0492], ["Ga", 0.9981, 0.3321, 0.0517], ["N", 0.0, 0.5, 0.0623], ["N", 0.1667, 0.8333, 0.0623], ["N", 0.0, 0.0, 0.0623], ["N", 0.1667, 0.3333, 0.0623], ["N", 0.3333, 0.6667, 0.0623], ["N", 0.3333, 0.1667, 0.0623], ["N", 0.5, 0.5, 0.0623], ["N", 0.6667, 0.8333, 0.0623], ["N", 0.5, 0.0, 0.0623], ["N", 0.6667, 0.3333, 0.0623], ["N", 0.8333, 0.6667, 0.0623], ["N", 0.8333, 0.1667, 0.0623], ["Ga", 0.0, 0.5, 0.1], ["Ga", 0.1667, 0.8333, 0.1], ["Ga", 0.0, 0.0, 0.1], ["Ga", 0.1667, 0.3333, 0.1], ["Ga", 0.3333, 0.6667, 0.1], ["Ga", 0.3333, 0.1667, 0.1], ["Ga", 0.5, 0.5, 0.1], ["Ga", 0.6667, 0.8333, 0.1], ["Ga", 0.5, 0.0, 0.1], ["Ga", 0.6667, 0.3333, 0.1], ["Ga", 0.8333, 0.6667, 0.1], ["Ga", 0.8333, 0.1667, 0.1], ["N", 0.1667, 0.6667, 0.1124], ["N", 0.3333, 1.0, 0.1124], ["N", 0.1667, 0.1667, 0.1124], ["N", 0.3333, 0.5, 0.1124], ["N", 0.5, 0.8333, 0.1124], ["N", 0.5, 0.3333, 0.1124], ["N", 0.6667, 0.6667, 0.1124], ["N", 0.8333, 1.0, 0.1124], ["N", 0.6667, 0.1667, 0.1124], ["N", 0.8333, 0.5, 0.1124], ["N", 0.0, 0.8333, 0.1124], ["N", 1.0, 0.3333, 0.1124], ["Ga", 0.1667, 0.6667, 0.1501], ["Ga", 0.3333, 1.0, 0.1501], ["Ga", 0.1667, 0.1667, 0.1501], ["Ga", 0.3333, 0.5, 0.1501], ["Ga", 0.5, 0.8333, 0.1501], ["Ga", 0.5, 0.3333, 0.1501], ["Ga", 0.6667, 0.6667, 0.1501], ["Ga", 0.8333, 1.0, 0.1501], ["Ga", 0.6667, 0.1667, 0.1501], ["Ga", 0.8333, 0.5, 0.1501], ["Ga", 0.0, 0.8333, 0.1501], ["Ga", 1.0, 0.3333, 0.1501], ["N", 0.0, 0.5, 0.1624], ["N", 0.1667, 0.8333, 0.1624], ["N", 0.0, 0.0, 0.1624], ["N", 0.1667, 0.3333, 0.1624], ["N", 0.3333, 0.6667, 0.1624], ["N", 0.3333, 0.1667, 0.1624], ["N", 0.5, 0.5, 0.1624], ["N", 0.6667, 0.8333, 0.1624], ["N", 0.5, 0.0, 0.1624], ["N", 0.6667, 0.3333, 0.1624], ["N", 0.8333, 0.6667, 0.1624], ["N", 0.8333, 0.1667, 0.1624], ["Ga", 0.0, 0.5, 0.2001], ["Ga", 0.1667, 0.8333, 0.2001], ["Ga", 0.0, 0.0, 0.2001], ["Ga", 0.1667, 0.3333, 0.2001], ["Ga", 0.3333, 0.6667, 0.2001], ["Ga", 0.3333, 0.1667, 0.2001], ["Ga", 0.5, 0.5, 0.2001], ["Ga", 0.6667, 0.8333, 0.2001], ["Ga", 0.5, 0.0, 0.2001], ["Ga", 0.6667, 0.3333, 0.2001], ["Ga", 0.8333, 0.6667, 0.2001], ["Ga", 0.8333, 0.1667, 0.2001], ["N", 0.1667, 0.6667, 0.2124], ["N", 0.3333, 1.0, 0.2124], ["N", 0.1667, 0.1667, 0.2124], ["N", 0.3333, 0.5, 0.2124], ["N", 0.5, 0.8333, 0.2124], ["N", 0.5, 0.3333, 0.2124], ["N", 0.6667, 0.6667, 0.2124], ["N", 0.8333, 1.0, 0.2124], ["N", 0.6667, 0.1667, 0.2124], ["N", 0.8333, 0.5, 0.2124], ["N", 0.0, 0.8333, 0.2124], ["N", 1.0, 0.3333, 0.2124], ["H", 0.3333, 1.0, 0.232], ["H", 0.1667, 0.1667, 0.232], ["H", 0.3333, 0.5, 0.232], ["H", 0.5, 0.8333, 0.232], ["H", 0.6667, 0.6667, 0.232], ["H", 0.6667, 0.1667, 0.232], ["H", 0.8333, 0.5, 0.232], ["H", 0.0, 0.8333, 0.232], ["H", 1.0, 0.3333, 0.232], ["Ca", 0.0246, 0.2256, 0.7082], ["O", 0.6028, 0.5196, 0.8026], ["O", 0.0123, 0.7749, 0.6918], ["Ca", 0.0086, 0.4673, 0.8357], ["O", 0.3129, 0.1212, 0.7699], ["O", 0.8304, 0.8913, 0.6362], ["O", 0.9545, 0.1796, 0.6676], ["O", 0.8325, 0.3178, 0.6278], ["O", 0.4454, 0.0434, 0.9198], ["Ca", 0.8498, 0.9534, 0.6778], ["Ca", 0.6658, 0.4811, 0.9436], ["O", 0.1349, 0.932, 0.6238], ["Ca", 0.1579, 0.0252, 0.8088], ["Ca", 0.3948, 0.0993, 0.6532], ["Ca", 0.3639, 0.2214, 0.7117], ["Ca", 0.4672, 0.282, 0.7972], ["O", 0.3644, 0.6, 0.7759], ["O", 0.0194, 0.4766, 0.5774], ["O", 0.6503, 0.9435, 0.6912], ["Al", 0.3632, 0.0021, 0.7589], ["Ca", 0.7237, 0.3057, 0.7213], ["Ca", 0.4904, 0.8345, 0.775], ["Ca", 0.0033, 0.5821, 0.715], ["O", 0.1526, 0.4061, 0.8577], ["O", 0.8351, 0.4896, 0.8547], ["O", 0.2823, 0.2721, 0.8208], ["Ca", 0.0827, 0.0835, 0.6447], ["O", 0.4993, 0.9786, 0.9663], ["O", 0.9211, 0.6987, 0.5742], ["O", 0.7827, 0.1006, 0.9083], ["N", 0.19, 0.7008, 0.8418], ["N", 0.367, 0.8127, 0.5711], ["O", 0.6656, 0.3796, 0.5776], ["Ca", 0.7194, 0.6434, 0.7685], ["O", 0.3211, 0.1684, 0.5779], ["Ca", 0.5877, 0.8829, 0.5988], ["O", 0.5771, 0.1683, 0.8096], ["Ca", 0.7044, 0.5818, 0.8433], ["Ca", 0.4617, 0.967, 0.7061], ["Ca", 0.5415, 0.4485, 0.6044], ["Ca", 0.0704, 0.3351, 0.76], ["N", 0.1193, 0.1565, 0.8962], ["O", 0.026, 0.0671, 0.5754], ["O", 0.2002, 0.8719, 0.9645], ["O", 0.697, 0.8043, 0.5752], ["O", 0.2665, 0.6556, 0.8249], ["Ca", 0.8203, 0.7326, 0.7146], ["Ca", 0.0293, 0.7175, 0.8685], ["N", 0.5372, 0.0369, 0.7481], ["Ca", 0.3257, 0.6375, 0.8668], ["Ca", 0.0243, 0.4038, 0.6531], ["O", 0.7409, 0.6004, 0.6296], ["Ca", 0.0551, 0.243, 0.8189], ["O", 0.4803, 0.0934, 0.8646], ["Ca", 0.3535, 0.5293, 0.9367], ["O", 0.2147, 0.3668, 0.5738], ["O", 0.7937, 0.5429, 0.7347], ["Ca", 0.2851, 0.0275, 0.8888], ["Ca", 0.297, 0.9523, 0.5965], ["O", 0.0057, 0.9912, 0.9624], ["O", 0.1421, 0.8059, 0.9068], ["O", 0.617, 0.7324, 0.7294], ["Ca", 0.3851, 0.0928, 0.9547], ["Ca", 0.6316, 0.2011, 0.6043], ["O", 0.8861, 0.4136, 0.6841], ["Ca", 0.9636, 0.1102, 0.9334], ["Ca", 0.2944, 0.3192, 0.8641], ["O", 0.1389, 0.5481, 0.7403], ["O", 0.4866, 0.5416, 0.8593], ["Ca", 0.3744, 0.9331, 0.8322], ["Ca", 0.7326, 0.1585, 0.6661], ["Ca", 0.172, 0.6296, 0.7824], ["Al", 0.8882, 0.9699, 0.7897], ["Ca", 0.8703, 0.521, 0.5991], ["O", 0.3978, 0.6848, 0.6931], ["O", 0.2894, 0.6292, 0.9639], ["O", 0.528, 0.6963, 0.6286], ["O", 0.5304, 0.294, 0.6302], ["O", 0.2566, 0.9683, 0.7262], ["O", 0.544, 0.8507, 0.8566], ["Ca", 0.019, 0.8218, 0.9399], ["Ca", 0.725, 0.1734, 0.7798], ["O", 0.2304, 0.3102, 0.7277], ["O", 0.8532, 0.2028, 0.845], ["O", 0.8412, 0.6465, 0.9626], ["O", 0.3024, 0.8717, 0.7836], ["O", 0.427, 0.7033, 0.9089], ["Ca", 0.0763, 0.7531, 0.6493], ["Ca", 0.0978, 0.0337, 0.7483], ["Ca", 0.7409, 0.9882, 0.7377], ["O", 0.1661, 0.9513, 0.8496], ["O", 0.9365, 0.9925, 0.8237], ["O", 0.9245, 0.848, 0.7743], ["Al", 0.1879, 0.2065, 0.5874], ["O", 0.4825, 0.9882, 0.6245], ["Ca", 0.6936, 0.4136, 0.6599], ["O", 0.2051, 0.0825, 0.6812], ["Ca", 0.6779, 0.1368, 0.9427], ["O", 0.8661, 0.2273, 0.7374], ["O", 0.0353, 0.1318, 0.7797], ["O", 0.6791, 0.7119, 0.6771], ["Al", 0.179, 0.9235, 0.6948], ["O", 0.6217, 0.2918, 0.9637], ["O", 0.4907, 0.4871, 0.9621], ["Ca", 0.614, 0.735, 0.8829], ["Ca", 0.2336, 0.5812, 0.5946], ["Ca", 0.381, 0.7606, 0.6526], ["O", 0.2799, 0.8774, 0.6744], ["Ca", 0.3186, 0.8058, 0.9348], ["Ca", 0.9907, 0.9744, 0.8651], ["Ca", 0.678, 0.256, 0.8469], ["N", 0.557, 0.2041, 0.6879], ["Ca", 0.9588, 0.2564, 0.5955], ["O", 0.1639, 0.6185, 0.6334], ["Al", 0.6866, 0.719, 0.6418], ["Ca", 0.9, 0.8569, 0.5966], ["Ca", 0.7229, 0.9821, 0.831], ["Ca", 0.4009, 0.5262, 0.8138], ["Al", 0.5747, 0.7568, 0.6973], ["O", 0.823, 0.7571, 0.8731], ["Ca", 0.5641, 0.9931, 0.8895], ["Ca", 0.9694, 0.2525, 0.8821], ["N", 0.7189, 0.9565, 0.7863], ["Ca", 0.3409, 0.5553, 0.7322], ["O", 0.7549, 0.1191, 0.5774], ["O", 0.8702, 0.1872, 0.9646], ["O", 0.1464, 0.2486, 0.6176], ["O", 0.0109, 0.3963, 0.7961], ["O", 0.9275, 0.9868, 0.7182]]}, "structure_after_r2scan": {"lattice_angstrom": [[9.567, 5.524, 0.0], [-9.567, 5.524, 0.0], [0.0, 0.0, 51.923]], "sites_fractional": [["Ga", 0.0023, 0.4924, 0.5416], ["Ga", 0.1793, 0.8281, 0.5405], ["Ga", 0.0053, 0.0088, 0.5409], ["Ga", 0.1715, 0.3398, 0.5389], ["Ga", 0.3364, 0.6902, 0.5394], ["Ga", 0.3321, 0.1653, 0.5412], ["Ga", 0.5025, 0.5057, 0.5335], ["Ga", 0.673, 0.8271, 0.5415], ["Ga", 0.4843, 0.9815, 0.5415], ["Ga", 0.6667, 0.3373, 0.543], ["Ga", 0.8486, 0.669, 0.542], ["Ga", 0.8104, 0.148, 0.542], ["N", 0.1592, 0.6577, 0.5261], ["N", 0.3333, 0.0036, 0.5274], ["N", 0.1721, 0.1725, 0.5275], ["N", 0.3374, 0.5148, 0.5281], ["N", 0.513, 0.8361, 0.5267], ["N", 0.498, 0.334, 0.5289], ["N", 0.6777, 0.6642, 0.5276], ["N", 0.8338, 0.9966, 0.5283], ["N", 0.6526, 0.1624, 0.5296], ["N", 0.8364, 0.4963, 0.5289], ["N", 0.0123, 0.8419, 0.5292], ["N", 0.9916, 0.3197, 0.5292], ["Ga", 0.1646, 0.6652, 0.4896], ["Ga", 0.3335, 0.0005, 0.4903], ["Ga", 0.1671, 0.1664, 0.4904], ["Ga", 0.3323, 0.5024, 0.4898], ["Ga", 0.5026, 0.8345, 0.49], ["Ga", 0.5, 0.3311, 0.4904], ["Ga", 0.6706, 0.669, 0.4899], ["Ga", 0.8335, 0.0001, 0.4909], ["Ga", 0.6643, 0.1659, 0.4915], ["Ga", 0.8341, 0.4996, 0.4914], ["Ga", 0.0023, 0.8351, 0.4913], ["Ga", 0.9974, 0.331, 0.4913], ["N", 0.0, 0.5, 0.478], ["N", 0.1667, 0.8333, 0.478], ["N", 0.0, 0.0, 0.478], ["N", 0.1667, 0.3333, 0.478], ["N", 0.3333, 0.6667, 0.478], ["N", 0.3333, 0.1667, 0.478], ["N", 0.5, 0.5, 0.478], ["N", 0.6667, 0.8333, 0.478], ["N", 0.5, 0.0, 0.478], ["N", 0.6667, 0.3333, 0.478], ["N", 0.8333, 0.6667, 0.478], ["N", 0.8333, 0.1667, 0.478], ["Ga", 0.0, 0.5, 0.4403], ["Ga", 0.1667, 0.8333, 0.4403], ["Ga", 0.0, 0.0, 0.4403], ["Ga", 0.1667, 0.3333, 0.4403], ["Ga", 0.3333, 0.6667, 0.4403], ["Ga", 0.3333, 0.1667, 0.4403], ["Ga", 0.5, 0.5, 0.4403], ["Ga", 0.6667, 0.8333, 0.4403], ["Ga", 0.5, 0.0, 0.4403], ["Ga", 0.6667, 0.3333, 0.4403], ["Ga", 0.8333, 0.6667, 0.4403], ["Ga", 0.8333, 0.1667, 0.4403], ["N", 0.1667, 0.6667, 0.428], ["N", 0.3333, 1.0, 0.428], ["N", 0.1667, 0.1667, 0.428], ["N", 0.3333, 0.5, 0.428], ["N", 0.5, 0.8333, 0.428], ["N", 0.5, 0.3333, 0.428], ["N", 0.6667, 0.6667, 0.428], ["N", 0.8333, 1.0, 0.428], ["N", 0.6667, 0.1667, 0.428], ["N", 0.8333, 0.5, 0.428], ["N", 0.0, 0.8333, 0.428], ["N", 1.0, 0.3333, 0.428], ["Ga", 0.1667, 0.6667, 0.3903], ["Ga", 0.3333, 1.0, 0.3903], ["Ga", 0.1667, 0.1667, 0.3903], ["Ga", 0.3333, 0.5, 0.3903], ["Ga", 0.5, 0.8333, 0.3903], ["Ga", 0.5, 0.3333, 0.3903], ["Ga", 0.6667, 0.6667, 0.3903], ["Ga", 0.8333, 1.0, 0.3903], ["Ga", 0.6667, 0.1667, 0.3903], ["Ga", 0.8333, 0.5, 0.3903], ["Ga", 0.0, 0.8333, 0.3903], ["Ga", 1.0, 0.3333, 0.3903], ["N", 0.0, 0.5, 0.378], ["N", 0.1667, 0.8333, 0.378], ["N", 0.0, 0.0, 0.378], ["N", 0.1667, 0.3333, 0.378], ["N", 0.3333, 0.6667, 0.378], ["N", 0.3333, 0.1667, 0.378], ["N", 0.5, 0.5, 0.378], ["N", 0.6667, 0.8333, 0.378], ["N", 0.5, 0.0, 0.378], ["N", 0.6667, 0.3333, 0.378], ["N", 0.8333, 0.6667, 0.378], ["N", 0.8333, 0.1667, 0.378], ["Ga", 0.0, 0.5, 0.3403], ["Ga", 0.1667, 0.8333, 0.3403], ["Ga", 0.0, 0.0, 0.3403], ["Ga", 0.1667, 0.3333, 0.3403], ["Ga", 0.3333, 0.6667, 0.3403], ["Ga", 0.3333, 0.1667, 0.3403], ["Ga", 0.5, 0.5, 0.3403], ["Ga", 0.6667, 0.8333, 0.3403], ["Ga", 0.5, 0.0, 0.3403], ["Ga", 0.6667, 0.3333, 0.3403], ["Ga", 0.8333, 0.6667, 0.3403], ["Ga", 0.8333, 0.1667, 0.3403], ["N", 0.1667, 0.6667, 0.328], ["N", 0.3333, 1.0, 0.328], ["N", 0.1667, 0.1667, 0.328], ["N", 0.3333, 0.5, 0.328], ["N", 0.5, 0.8333, 0.328], ["N", 0.5, 0.3333, 0.328], ["N", 0.6667, 0.6667, 0.328], ["N", 0.8333, 1.0, 0.328], ["N", 0.6667, 0.1667, 0.328], ["N", 0.8333, 0.5, 0.328], ["N", 0.0, 0.8333, 0.328], ["N", 1.0, 0.3333, 0.328], ["H", 0.3333, 1.0, 0.3083], ["H", 0.1667, 0.1667, 0.3083], ["H", 0.3333, 0.5, 0.3083], ["H", 0.5, 0.8333, 0.3083], ["H", 0.6667, 0.6667, 0.3083], ["H", 0.6667, 0.1667, 0.3083], ["H", 0.8333, 0.5, 0.3083], ["H", 0.0, 0.8333, 0.3083], ["H", 1.0, 0.3333, 0.3083], ["Ga", 0.0007, 0.4978, 0.0055], ["Ga", 0.1692, 0.8365, 0.9985], ["Ga", 0.9996, 0.9967, 0.997], ["Ga", 0.1674, 0.331, 0.9914], ["Ga", 0.3276, 0.6601, 0.9986], ["Ga", 0.3302, 0.1676, 0.0097], ["Ga", 0.495, 0.4989, 0.9978], ["Ga", 0.6669, 0.8312, 0.0061], ["Ga", 0.5054, 0.9944, 0.0002], ["Ga", 0.6608, 0.3229, 0.9987], ["Ga", 0.8372, 0.665, 0.9979], ["Ga", 0.8387, 0.1691, 0.9986], ["N", 0.1653, 0.6693, 0.0125], ["N", 0.3381, 0.0012, 0.0127], ["N", 0.1604, 0.1627, 0.0121], ["N", 0.3324, 0.4976, 0.0116], ["N", 0.497, 0.8257, 0.013], ["N", 0.5016, 0.3359, 0.0126], ["N", 0.6686, 0.6632, 0.0113], ["N", 0.8348, 0.999, 0.012], ["N", 0.6691, 0.1641, 0.0125], ["N", 0.8288, 0.4937, 0.0114], ["N", 0.0001, 0.8312, 0.0115], ["N", 0.0041, 0.3334, 0.0121], ["Ga", 0.1679, 0.6683, 0.0502], ["Ga", 0.3337, 0.9974, 0.0506], ["Ga", 0.1619, 0.167, 0.0499], ["Ga", 0.3322, 0.4986, 0.0485], ["Ga", 0.4979, 0.8316, 0.0505], ["Ga", 0.5032, 0.337, 0.0505], ["Ga", 0.6667, 0.6642, 0.0498], ["Ga", 0.8354, 0.0019, 0.0499], ["Ga", 0.6678, 0.1668, 0.0495], ["Ga", 0.8318, 0.4993, 0.0498], ["Ga", 0.0001, 0.8337, 0.0489], ["Ga", 0.0014, 0.332, 0.0495], ["N", 0.0, 0.5, 0.0623], ["N", 0.1667, 0.8333, 0.0623], ["N", 0.0, 0.0, 0.0623], ["N", 0.1667, 0.3333, 0.0623], ["N", 0.3333, 0.6667, 0.0623], ["N", 0.3333, 0.1667, 0.0623], ["N", 0.5, 0.5, 0.0623], ["N", 0.6667, 0.8333, 0.0623], ["N", 0.5, 0.0, 0.0623], ["N", 0.6667, 0.3333, 0.0623], ["N", 0.8333, 0.6667, 0.0623], ["N", 0.8333, 0.1667, 0.0623], ["Ga", 0.0, 0.5, 0.1], ["Ga", 0.1667, 0.8333, 0.1], ["Ga", 0.0, 0.0, 0.1], ["Ga", 0.1667, 0.3333, 0.1], ["Ga", 0.3333, 0.6667, 0.1], ["Ga", 0.3333, 0.1667, 0.1], ["Ga", 0.5, 0.5, 0.1], ["Ga", 0.6667, 0.8333, 0.1], ["Ga", 0.5, 0.0, 0.1], ["Ga", 0.6667, 0.3333, 0.1], ["Ga", 0.8333, 0.6667, 0.1], ["Ga", 0.8333, 0.1667, 0.1], ["N", 0.1667, 0.6667, 0.1124], ["N", 0.3333, 1.0, 0.1124], ["N", 0.1667, 0.1667, 0.1124], ["N", 0.3333, 0.5, 0.1124], ["N", 0.5, 0.8333, 0.1124], ["N", 0.5, 0.3333, 0.1124], ["N", 0.6667, 0.6667, 0.1124], ["N", 0.8333, 1.0, 0.1124], ["N", 0.6667, 0.1667, 0.1124], ["N", 0.8333, 0.5, 0.1124], ["N", 0.0, 0.8333, 0.1124], ["N", 1.0, 0.3333, 0.1124], ["Ga", 0.1667, 0.6667, 0.1501], ["Ga", 0.3333, 1.0, 0.1501], ["Ga", 0.1667, 0.1667, 0.1501], ["Ga", 0.3333, 0.5, 0.1501], ["Ga", 0.5, 0.8333, 0.1501], ["Ga", 0.5, 0.3333, 0.1501], ["Ga", 0.6667, 0.6667, 0.1501], ["Ga", 0.8333, 1.0, 0.1501], ["Ga", 0.6667, 0.1667, 0.1501], ["Ga", 0.8333, 0.5, 0.1501], ["Ga", 0.0, 0.8333, 0.1501], ["Ga", 1.0, 0.3333, 0.1501], ["N", 0.0, 0.5, 0.1624], ["N", 0.1667, 0.8333, 0.1624], ["N", 0.0, 0.0, 0.1624], ["N", 0.1667, 0.3333, 0.1624], ["N", 0.3333, 0.6667, 0.1624], ["N", 0.3333, 0.1667, 0.1624], ["N", 0.5, 0.5, 0.1624], ["N", 0.6667, 0.8333, 0.1624], ["N", 0.5, 0.0, 0.1624], ["N", 0.6667, 0.3333, 0.1624], ["N", 0.8333, 0.6667, 0.1624], ["N", 0.8333, 0.1667, 0.1624], ["Ga", 0.0, 0.5, 0.2001], ["Ga", 0.1667, 0.8333, 0.2001], ["Ga", 0.0, 0.0, 0.2001], ["Ga", 0.1667, 0.3333, 0.2001], ["Ga", 0.3333, 0.6667, 0.2001], ["Ga", 0.3333, 0.1667, 0.2001], ["Ga", 0.5, 0.5, 0.2001], ["Ga", 0.6667, 0.8333, 0.2001], ["Ga", 0.5, 0.0, 0.2001], ["Ga", 0.6667, 0.3333, 0.2001], ["Ga", 0.8333, 0.6667, 0.2001], ["Ga", 0.8333, 0.1667, 0.2001], ["N", 0.1667, 0.6667, 0.2124], ["N", 0.3333, 1.0, 0.2124], ["N", 0.1667, 0.1667, 0.2124], ["N", 0.3333, 0.5, 0.2124], ["N", 0.5, 0.8333, 0.2124], ["N", 0.5, 0.3333, 0.2124], ["N", 0.6667, 0.6667, 0.2124], ["N", 0.8333, 1.0, 0.2124], ["N", 0.6667, 0.1667, 0.2124], ["N", 0.8333, 0.5, 0.2124], ["N", 0.0, 0.8333, 0.2124], ["N", 1.0, 0.3333, 0.2124], ["H", 0.3333, 1.0, 0.232], ["H", 0.1667, 0.1667, 0.232], ["H", 0.3333, 0.5, 0.232], ["H", 0.5, 0.8333, 0.232], ["H", 0.6667, 0.6667, 0.232], ["H", 0.6667, 0.1667, 0.232], ["H", 0.8333, 0.5, 0.232], ["H", 0.0, 0.8333, 0.232], ["H", 1.0, 0.3333, 0.232], ["Ca", 0.048, 0.2065, 0.7021], ["O", 0.5753, 0.5294, 0.8033], ["O", 0.0005, 0.7786, 0.6944], ["Ca", 0.9828, 0.4489, 0.8328], ["O", 0.3358, 0.1619, 0.7615], ["O", 0.7607, 0.8806, 0.6316], ["O", 0.9518, 0.1757, 0.6643], ["O", 0.8507, 0.3167, 0.6207], ["O", 0.4332, 0.0379, 0.9194], ["Ca", 0.8238, 0.9405, 0.6737], ["Ca", 0.6649, 0.4842, 0.9442], ["O", 0.0855, 0.9022, 0.626], ["Ca", 0.17, 0.0126, 0.8102], ["Ca", 0.4072, 0.1076, 0.6567], ["Ca", 0.3609, 0.2303, 0.7164], ["Ca", 0.4661, 0.3001, 0.7943], ["O", 0.3778, 0.6231, 0.7751], ["O", 0.0345, 0.4808, 0.5762], ["O", 0.6455, 0.9477, 0.6927], ["Al", 0.3578, 0.0149, 0.7573], ["Ca", 0.6725, 0.2802, 0.7316], ["Ca", 0.4745, 0.8547, 0.7793], ["Ca", 0.9717, 0.5592, 0.7129], ["O", 0.131, 0.3819, 0.8518], ["O", 0.8214, 0.4838, 0.8542], ["O", 0.2687, 0.2548, 0.8178], ["Ca", 0.0904, 0.0891, 0.6456], ["O", 0.4984, 0.9794, 0.9659], ["O", 0.905, 0.689, 0.5752], ["O", 0.777, 0.1159, 0.9064], ["N", 0.1645, 0.6741, 0.8406], ["N", 0.3313, 0.8219, 0.5664], ["O", 0.6633, 0.3668, 0.5779], ["Ca", 0.6421, 0.6759, 0.771], ["O", 0.3146, 0.1524, 0.5778], ["Ca", 0.6041, 0.8933, 0.6027], ["O", 0.6018, 0.2225, 0.8075], ["Ca", 0.6802, 0.5695, 0.8419], ["Ca", 0.4431, 0.95, 0.707], ["Ca", 0.5341, 0.4307, 0.6043], ["Ca", 0.0364, 0.3349, 0.7528], ["N", 0.1031, 0.1442, 0.8928], ["O", 0.0209, 0.0582, 0.576], ["O", 0.1959, 0.8736, 0.9643], ["O", 0.6724, 0.7896, 0.5753], ["O", 0.2638, 0.6562, 0.8233], ["Ca", 0.8244, 0.7409, 0.7226], ["Ca", 0.024, 0.7046, 0.8667], ["N", 0.5289, 0.0324, 0.7486], ["Ca", 0.2959, 0.6108, 0.8669], ["Ca", 0.0201, 0.403, 0.6485], ["O", 0.7089, 0.598, 0.6287], ["Ca", 0.0498, 0.2317, 0.8143], ["O", 0.4621, 0.0877, 0.8637], ["Ca", 0.3318, 0.5128, 0.9411], ["O", 0.2185, 0.3584, 0.5732], ["O", 0.7677, 0.5166, 0.7293], ["Ca", 0.2693, 0.0217, 0.8897], ["Ca", 0.2685, 0.9287, 0.6011], ["O", 0.9923, 0.9877, 0.9623], ["O", 0.1215, 0.7997, 0.9055], ["O", 0.6083, 0.7358, 0.729], ["Ca", 0.3831, 0.0907, 0.9556], ["Ca", 0.632, 0.1945, 0.6066], ["O", 0.9022, 0.4752, 0.6718], ["Ca", 0.9725, 0.1283, 0.9349], ["Ca", 0.2774, 0.302, 0.8615], ["O", 0.1256, 0.5593, 0.7411], ["O", 0.4605, 0.5249, 0.859], ["Ca", 0.3498, 0.8991, 0.8364], ["Ca", 0.7566, 0.1952, 0.6803], ["Ca", 0.1603, 0.6315, 0.7821], ["Al", 0.8719, 0.9571, 0.7877], ["Ca", 0.8788, 0.5126, 0.599], ["O", 0.3877, 0.7023, 0.6944], ["O", 0.2972, 0.6489, 0.9648], ["O", 0.4767, 0.6709, 0.6254], ["O", 0.537, 0.2925, 0.6325], ["O", 0.2454, 0.9648, 0.727], ["O", 0.5161, 0.8379, 0.8585], ["Ca", 0.0128, 0.8235, 0.9403], ["Ca", 0.7514, 0.1727, 0.7923], ["O", 0.224, 0.3263, 0.7281], ["O", 0.8248, 0.1737, 0.8386], ["O", 0.8423, 0.6471, 0.963], ["O", 0.2824, 0.9014, 0.7854], ["O", 0.3871, 0.6684, 0.9089], ["Ca", 0.0458, 0.7226, 0.654], ["Ca", 0.0835, 0.0371, 0.7474], ["Ca", 0.7406, 0.0014, 0.7357], ["O", 0.1597, 0.935, 0.8499], ["O", 0.9541, 0.9887, 0.8191], ["O", 0.8913, 0.8416, 0.7666], ["Al", 0.1867, 0.197, 0.5872], ["O", 0.4623, 0.9756, 0.6244], ["Ca", 0.6776, 0.4354, 0.6651], ["O", 0.1978, 0.0951, 0.6843], ["Ca", 0.6728, 0.1398, 0.9421], ["O", 0.859, 0.2412, 0.7221], ["O", 0.976, 0.1244, 0.7727], ["O", 0.6439, 0.7034, 0.6744], ["Al", 0.1672, 0.9278, 0.6958], ["O", 0.6185, 0.2929, 0.9639], ["O", 0.5014, 0.5022, 0.9625], ["Ca", 0.578, 0.7118, 0.8844], ["Ca", 0.2519, 0.5775, 0.597], ["Ca", 0.3657, 0.7657, 0.6524], ["O", 0.2664, 0.883, 0.6747], ["Ca", 0.3105, 0.8, 0.9347], ["Ca", 0.9864, 0.9619, 0.8631], ["Ca", 0.6619, 0.2492, 0.8472], ["N", 0.5548, 0.2112, 0.6918], ["Ca", 0.9602, 0.2503, 0.5934], ["O", 0.1593, 0.6248, 0.6311], ["Al", 0.6384, 0.7024, 0.6396], ["Ca", 0.8803, 0.8396, 0.5993], ["Ca", 0.7181, 0.9279, 0.8354], ["Ca", 0.3743, 0.522, 0.8139], ["Al", 0.5635, 0.7595, 0.6975], ["O", 0.7827, 0.768, 0.8655], ["Ca", 0.5559, 0.999, 0.889], ["Ca", 0.9523, 0.2307, 0.8781], ["N", 0.6931, 0.9183, 0.7911], ["Ca", 0.3283, 0.5686, 0.7323], ["O", 0.7501, 0.1097, 0.5764], ["O", 0.8523, 0.1764, 0.9643], ["O", 0.1587, 0.247, 0.6174], ["O", 0.9937, 0.3871, 0.7926], ["O", 0.9218, 0.9873, 0.7153]]}, "definitions": "The barrier for holes is the channel's valence edge less the insulator's, and that for electrons is the insulator's conduction edge less the channel's. By our own rule, the glass's valence edge passes over one filled level for every 20 anions, which in oxides usually puts it 0.2 to 0.7 eV under the highest, and with nitrogen can put it further. Its conduction edge passes over up to as many empty levels that are spread over fewer than ten atoms.", "run_times": ["r²SCAN and HSE06 on the channel's crystal (4 atoms): 11 s on 16 vCPUs (Intel Xeon).", "melt, quench and vibrations of the glass with PET-MAD, 6 runs (116 atoms): 1,103 to 1,540 s each on 4 vCPUs (AMD EPYC, Intel Xeon).", "r²SCAN relaxation of the glass in the DFT code, 6 runs (116 atoms): 385 to 1,664 s each on 16 vCPUs (Intel Xeon).", "levels of the glass in the DFT code, once with HSE06 and twice with dielectric-dependent PBE0, 6 runs (116 atoms): 487 to 954 s each on 16 vCPUs (Intel Xeon).", "melt and quench of the insulator on the channel with PET-MAD, 10 runs (297 atoms): 513 to 1,358 s each on 16 vCPUs (AMD EPYC, Intel Xeon).", "r²SCAN relaxation of the stack in the DFT code, 10 runs (387 atoms): 1,039 to 2,640 s each on 16 vCPUs (Intel Xeon)."]}